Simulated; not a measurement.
{"formula": "CoTi2Te4", "space_group": "C2/m", "property": "relaxed structure and formation energy", "method": {"name": "r²SCAN", "program": "dft", "known_error": "On magnetic metals in our tests, it missed measured formation enthalpies by 0.08 eV per atom and volumes by 2% on average. Its competing phases and elements may have used any of our builds. Put on one zero, their energies agreed within 0.13 meV per atom in nine of ten, but about one magnetic run in fifty ended in another state."}, "notes": ["A learned potential took the relaxation's first steps, and DFT finished it. No distortion of lower symmetry was looked for, except any that an order of spins or orbitals brings, so the crystal may be unstable against one.", "The values with spin–orbit coupling rest on a further run, with no atom moved and the spins started along c. All the others leave it out.", "The hull is built from a list of measured and predicted phases of these elements, in the same method. Most of those were relaxed by a learned potential and then loosely by DFT, which in a few left the potential's cell as it was.", "In our tests the cohesive energies of 22 transition metals missed by 0.4 eV per atom on average, and a compound carries its elements' errors in proportion.", "The states at the Fermi level are averaged over about 0.1 eV.", "A label such as Te1 counts that element's sites, in the structure's order.", "Our list of phases has no other structure of this formula, so none was compared.", "r²SCAN can give a metal moments that are too large, or that the real one lacks, and can choose the wrong order.", "r²SCAN puts the magnetic metals Cr, Fe and Co too low in energy beside many of their compounds, so this crystal's energy above the hull may be too high."], "values": {"formation_energy_eV_per_atom": -0.637, "energy_above_hull_meV_per_atom": 71, "cohesive_energy_eV_per_atom": 3.95, "band_gap_eV": 0.0, "states_at_fermi_level_per_eV_per_atom": 0.54, "unenhanced_sommerfeld_coefficient_mJ_per_K2_per_mol_of_atoms": 1.27, "density_g_per_cm3": 6.64, "volume_Å3_per_atom": 23.76, "magnetic_order": "ferromagnetic", "kind_of_order_is_decided_in_this_method": true, "net_moment_μB_per_formula_unit": 3.0, "formation_energy_with_spin_orbit_eV_per_atom": -0.63, "band_gap_with_spin_orbit_eV": 0.0, "states_at_fermi_level_with_spin_orbit_per_eV_per_atom": 0.56, "dimensions_of_bonding": 3, "is_polar": false, "nearest_neighbours_Å": {"Ti–Te": 2.7, "Co–Te": 2.71}, "neighbours": {"Co": "6 Te (2 at 2.71 and 4 at 2.75 Å) and 2 Ti at 3.07 Å [CoTe₆ octahedron, angles 86 to 94°]", "Ti": "6 Te at 2.70 to 2.98 Å and 1 Co at 3.07 Å [TiTe₆ octahedron, uneven bonds, angles 82 to 99°]", "Te1": "3 Ti (1 at 2.70 and 2 at 2.77 Å) and 1 Co at 2.71 Å", "Te2": "2 Co at 2.75 Å and 3 Ti (2 at 2.81 and 1 at 2.98 Å)"}, "shortest_distances_of_other_pairs_Å": {"Ti–Ti": 3.55, "Co–Co": 3.91}, "lowest_mixture_of_other_formulas": [{"formula": "TiTe2", "space_group": "P-3m1", "share_of_atoms": 0.857, "formation_energy_eV_per_atom": -0.826, "structure_is_from": "the Materials Project"}, {"formula": "Co", "share_of_atoms": 0.143}], "energy_above_that_mixture_meV_per_atom": 71}, "structure": {"cell": {"a": 14.155, "b": 3.908, "c": 6.868, "beta": 118.91}, "sites": [["Co", "2a", 0, 0, 0], ["Ti", "4i", 0.2471, 0, 0.2811], ["Te", "4i", 0.1102, 0, 0.4504], ["Te", "4i", 0.3733, 0, 0.0379]], "relaxed_in": "r²SCAN", "before_relaxation": {"source": "a calculated one from the Alexandria database", "space_group": "C2/m", "cell": {"a": 13.974, "b": 3.84, "c": 6.578, "beta": 117.23}, "sites": [["Co", "2a", 0, 0, 0], ["Ti", "4i", 0.2506, 0, 0.2662], ["Te", "4i", 0.1094, 0, 0.4488], ["Te", "4i", 0.3823, 0, 0.0462]]}}, "notes_on_the_results": {"notes": ["Through its 6 Te, Co shares faces with 2 Ti, edges with 2 Co, and corners with 12 Ti. Through its 6 Te, Ti shares a face with 1 Co, edges with 6 Ti, and corners with 6 Co.", "The formation energy is relative to ferromagnetic fcc Co (lower in r²SCAN than its usual form), ω-Ti (lower in r²SCAN than its usual form) and trigonal Te.", "The relaxed crystal is itself among the listed phases, one built by analogy with a form of CoTi₂S₄."]}, "run_times": {"relaxation_and_ground_state": ["The learned potential PET-OMat, first guess at the structure, which DFT may not use (7 atoms): 10 s on 4 vCPUs (AMD EPYC).", "r²SCAN single point, 2 runs (7 atoms): 9 s (60 k-points, spin-polarised) and 15 s (288 k-points, light settings) on 4 vCPUs (AMD EPYC).", "r²SCAN single point, 25 runs (spin-polarised): from 9 s (7 atoms, 288 k-points, light settings) to 32 s (14 atoms, 320 k-points) on 16 vCPUs (AMD EPYC), summing to 6.6 min.", "r²SCAN relaxation (7 atoms, 240 k-points, spin-polarised, 11 steps): 2.7 min on 16 vCPUs (AMD EPYC).", "r²SCAN relaxation (14 atoms, 135 k-points, spin-polarised, 5 steps): 21 s on 16 vCPUs (AMD EPYC).", "r²SCAN single point with band energies, 3 runs (7 atoms, 640 k-points, spin-polarised): from 21 s (bands at 27 k-points) to 34 s (bands at 372 k-points) on 16 vCPUs (AMD EPYC), summing to 76 s.", "r²SCAN single point with density of states (7 atoms, 135 k-points, 1,080-point k-mesh for the density of states, spin-polarised): 15 s on 16 vCPUs (AMD EPYC).", "r²SCAN+SOC single point with density of states (7 atoms, 135 k-points, 1,080-point k-mesh for the density of states): 49 s on 16 vCPUs (AMD EPYC).", "Together these used 3.2 vCPU-hours."]}}